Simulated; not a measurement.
{"series": "Capture at the (+1/0) level of O_N in wurtzite GaN, alone and with a neighbouring defect", "what_changes": "the neighbour", "about": "These values are gathered from the members' own records, and the series may have further members that aren't given here. A pair of members is compared in the methods that have both. The methods disagree on it if two put it in opposite orders, each by more than any stated margin, and it's otherwise too close to tell if one is within that margin. Signs are counted likewise. A percentage is null where the mean size is within the margin. Agreement between methods doesn't show that they're right.", "quantities": [{"quantity": "the level above the valence band, in eV", "methods_and_checks": ["DFT, in supercells of 120 to 224 sites, with the screened hybrid HSE06, r²SCAN with 1/ε∞ of exact exchange (DD-r²SCAN), the middle-range hybrid HISS and plain r²SCAN. Each has its own band edges and its own curves, along the line between the two charges' minima. A small v is a vacancy. HSE06's levels passed their lab check, missing 55 measured ones, mostly in Si, Ge and GaN, by 0.13 eV on average (10% of the gap), while HISS's and r²SCAN's failed it. HSE06's differences within a host missed by 0.14 eV, nearly their own mean size, its only three in oxides were about 0.4 eV too shallow, and no gate oxide or silicon nitride was checked."], "members": [{"member": "O_N–v_Ga", "note": "Its own record has further notes.", "HSE06": 0.85, "DD-r²SCAN": 1.16}, {"member": "O_N–v_N", "HSE06": 2.54, "DD-r²SCAN": 2.83, "HISS": 3.03, "r²SCAN": 1.97}, {"member": "Li_Ga–O_N", "note": "Its own record has further notes. It's outside the gap in r²SCAN.", "HSE06": 0.17, "DD-r²SCAN": 0.45}, {"member": "O_N–Si_Ga", "note": "+1 is never the stable charge. Its own record has further notes.", "HSE06": 3.05, "DD-r²SCAN": 3.32, "HISS": 3.54}, {"member": "O_N–S_N", "note": "+1 is never the stable charge. Its own record has further notes.", "HSE06": 2.92, "DD-r²SCAN": 3.17, "HISS": 3.31}, {"member": "Mn_Ga–O_N", "DD-r²SCAN": 1.21}, {"member": "Fe_Ga–O_N", "HSE06": 1.91, "DD-r²SCAN": 2.24, "HISS": 1.93, "r²SCAN": 1.69}, {"member": "Ge_Ga–O_N", "note": "+1 is never the stable charge. Its own record has further notes.", "HSE06": 2.38, "DD-r²SCAN": 2.66, "HISS": 2.82, "r²SCAN": 1.85}, {"member": "O_N–Sn_Ga", "note": "+1 is never the stable charge. Its own record has further notes.", "HSE06": 2.37, "DD-r²SCAN": 2.62, "HISS": 2.78, "r²SCAN": 1.84}]}, {"quantity": "the mean of the two charges' relaxation energies, in eV", "methods_and_checks": ["DFT, in supercells of 120 to 224 sites, with the screened hybrid HSE06, r²SCAN with 1/ε∞ of exact exchange (DD-r²SCAN), the middle-range hybrid HISS and plain r²SCAN. Each has its own band edges and its own curves, along the line between the two charges' minima. A small v is a vacancy. These missed their lab check: 20 in HSE06, mostly in GaN, were too large by 0.17 eV on average (53% of their mean), as an offset and not a factor, though changes within a host were good to 28%."], "members": [{"member": "O_N–v_Ga", "note": "Its own record has further notes. In HSE06, DD-r²SCAN and HISS O_N–v_Ga(0) changes its electronic state on the way to the conduction band, probably as its remaining hole hops to the carrier's atom.", "DD-r²SCAN": 0.6, "HISS": 0.73, "r²SCAN": 0.34}, {"member": "O_N–v_N", "HSE06": 0.75, "DD-r²SCAN": 0.78, "HISS": 0.85, "r²SCAN": 0.69}, {"member": "Li_Ga–O_N", "note": "Its own record has further notes. HSE06's, DD-r²SCAN's and r²SCAN's rest on an extended curve.", "HSE06": 0.61, "HISS": 0.87}, {"member": "O_N–Si_Ga", "note": "+1 is never the stable charge. Its own record has further notes. HSE06's and DD-r²SCAN's rest on an extended curve.", "HSE06": 0.92, "HISS": 1.1}, {"member": "O_N–S_N", "note": "+1 is never the stable charge. Its own record has further notes. HSE06's and DD-r²SCAN's rest on an extended curve.", "DD-r²SCAN": 1.11}, {"member": "Mn_Ga–O_N", "HSE06": 0.72, "HISS": 0.78, "r²SCAN": 0.63}, {"member": "Fe_Ga–O_N", "HSE06": 0.62, "DD-r²SCAN": 0.65, "HISS": 0.69}, {"member": "Ge_Ga–O_N", "note": "+1 is never the stable charge. Its own record has further notes.", "DD-r²SCAN": 1.02, "HISS": 1.11}, {"member": "O_N–Sn_Ga", "note": "+1 is never the stable charge. Its own record has further notes.", "HSE06": 0.92, "DD-r²SCAN": 0.94, "HISS": 1.03}]}, {"quantity": "the classical barrier to capturing an electron, in eV, where the level is in the gap and the curves give one under 2.5", "methods_and_checks": ["DFT, in supercells of 120 to 224 sites, with the screened hybrid HSE06, r²SCAN with 1/ε∞ of exact exchange (DD-r²SCAN), the middle-range hybrid HISS and plain r²SCAN. Each has its own band edges and its own curves, along the line between the two charges' minima. A small v is a vacancy. These missed their lab check: half of 16 in HSE06 were 0.12 to 2.3 eV where the measured activation energy is under 0.09, so a high one doesn't show that the real capture is slow."], "members": [{"member": "O_N–v_Ga", "note": "Its own record has further notes. HSE06's is 1.1 to 2.2, by whether the extension is straight or follows the carrier's eigenvalue, whose 1.1 is usually the nearer. HISS's rests on an extended curve. In HSE06 and HISS O_N–v_Ga(0) changes its electronic state on the way to the conduction band, probably as its remaining hole hops to the carrier's atom."}, {"member": "O_N–v_N", "HSE06": 0.0, "DD-r²SCAN": 0.0, "HISS": 0.01, "r²SCAN": 0.03}, {"member": "Li_Ga–O_N", "note": "Its own record has further notes. HSE06's is 2.1 to over 2.5, by where the extension begins. DD-r²SCAN's and HISS's rest on an extended curve. In HSE06 the range of the electron's barrier includes an extension from a point at which two orbitals seem to mix, which tends to be too high."}, {"member": "O_N–Si_Ga", "note": "+1 is never the stable charge. Its own record has further notes.", "DD-r²SCAN": 0.08, "HISS": 0.07}, {"member": "O_N–S_N", "note": "+1 is never the stable charge. Its own record has further notes.", "HISS": 0.08}, {"member": "Mn_Ga–O_N", "note": "r²SCAN's rests on an extended curve."}, {"member": "Fe_Ga–O_N", "r²SCAN": 0.01}, {"member": "Ge_Ga–O_N", "note": "+1 is never the stable charge. Its own record has further notes. DD-r²SCAN's and HISS's rest on an extended curve.", "HSE06": 0.01, "DD-r²SCAN": 0.0, "HISS": 0.01, "r²SCAN": 0.04}, {"member": "O_N–Sn_Ga", "note": "+1 is never the stable charge. Its own record has further notes. DD-r²SCAN's and HISS's rest on an extended curve.", "HSE06": 0.0, "DD-r²SCAN": 0.01, "HISS": 0.02, "r²SCAN": 0.02}]}, {"quantity": "the classical barrier to capturing a hole, in eV, where the level is in the gap and the curves give one under 2.5", "methods_and_checks": ["DFT, in supercells of 120 to 224 sites, with the screened hybrid HSE06, r²SCAN with 1/ε∞ of exact exchange (DD-r²SCAN), the middle-range hybrid HISS and plain r²SCAN. Each has its own band edges and its own curves, along the line between the two charges' minima. A small v is a vacancy. These missed their lab check: half of 16 in HSE06 were 0.12 to 2.3 eV where the measured activation energy is under 0.09, so a high one doesn't show that the real capture is slow."], "members": [{"member": "O_N–v_Ga", "note": "Its own record has further notes. HSE06's rests on an extended curve.", "HSE06": 0.02, "r²SCAN": 0.01}, {"member": "O_N–v_N"}, {"member": "Li_Ga–O_N", "note": "Its own record has further notes. HSE06's and DD-r²SCAN's rest on an extended curve.", "HSE06": 0.08, "DD-r²SCAN": 0.01, "HISS": 0.02}, {"member": "O_N–Si_Ga", "note": "+1 is never the stable charge. Its own record has further notes."}, {"member": "O_N–S_N", "note": "+1 is never the stable charge. Its own record has further notes."}, {"member": "Mn_Ga–O_N", "note": "HSE06's, DD-r²SCAN's, HISS's and r²SCAN's rest on an extended curve.", "HSE06": 0.08, "HISS": 0.08, "r²SCAN": 0.05}, {"member": "Fe_Ga–O_N"}, {"member": "Ge_Ga–O_N", "note": "+1 is never the stable charge. Its own record has further notes. r²SCAN's rests on an extended curve."}, {"member": "O_N–Sn_Ga", "note": "+1 is never the stable charge. Its own record has further notes."}]}]}